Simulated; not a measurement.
{"defect": "one of the stack's own Si–Si bonds", "passivant": "F", "place": "1.6 Å into the Si₀.₅Ge₀.₅ from interface 1, strained Si₀.₅Ge₀.₅(001) under SiO₂", "stack": "SiO₂ on strained Si₀.₅Ge₀.₅(001)", "series": ["the passivants of one bond (at Si89–Si104, one of the stack's own Si–Si bonds) in a stack of SiO₂ on strained Si₀.₅Ge₀.₅(001), by the passivant"], "model": "The clean cell has 208 atoms and is 10.9 × 10.9 Å in the plane. It repeats 18 Å of Si₀.₅Ge₀.₅ and 12 Å of amorphous SiO₂, with no vacuum. In the plane the Si₀.₅Ge₀.₅ has r²SCAN's lattice constant of Si (a = 5.444 Å). The alloy is ordered, but its atoms that bond to the film's anions are all Si, and so are those that bear H. Its band edges are those of a 16-atom cell, which in r²SCAN lay within 0.06 eV (about 10% of the gap) of the mean of six random 64-atom ones. The film is one small, fully bonded network of about 2.2 g/cm³, which stands in for the glass. The channel's atoms with one, two and three bonds to O number 2, 5 and 2 at interface 1, and 2, 5 and 0 at interface 2. The cell has the bonds of a model of SiO₂ on Si(001). That is one of 48 networks that were annealed by switching bonds under a model of springs, with six H atoms on chosen sorts of site. The learned potential PET-MAD relaxed the lowest, and r²SCAN chose among eight for a low energy, a clean gap, a small field in the channel and a usual density. The cell was aged until 47 anneals and pushes with PET-MAD proposed nothing that r²SCAN put 0.01 eV lower. r²SCAN then relaxed its atoms and its period. A real interface has many local structures, and this is only one. The disorder of so small a cell leaves a built-in field of about 0.5 V/nm in the film, in HSE06, which shifts its levels with depth.", "method": "Plane-wave PAW DFT in our DFT code, with waves that fade out about a cutoff of 510 eV and end at 561, the one k-point (¼, ¼, ¼) and 0.01 eV of Gaussian smearing. The meta-GGA r²SCAN and the screened hybrid HSE06 each relaxed all the atoms, at a fixed lattice. The learned potential PET-MAD, which knows no charge, relaxed 44 starts of the bare defect and 48 with the passivant, and proposed their forms. Rough neutral single points, and then the relaxed states' orbitals, suggested which charges could be stable with the Fermi level between about -1.6 and 2.5 eV on HSE06's scale below. No charge past ±4 was tried, nor past ±2 in a cell that differs from the clean one only by an O atom or an added H. r²SCAN relaxed the likeliest forms, and any that were built by rule, with the charge +3, +2, +1 or 0 when bare and +1, 0 or −1 with the passivant. In each charge that the bare defect or the passivated one held, it also relaxed any new form among the lowest two that another learned potential found from those forms and 32 or more distortions. For the bare and the passivated defect that search had two rounds, whose starts and forms are counted together, repeats included. The second had more and other distortions, and handed up to twice as many forms to r²SCAN. HSE06 relaxed the lowest of them, and further starts. Each charge's lowest state was then solved again with a free spin and a search for lower electronic states. A charge counts only if it stays at the defect, and its periodic images are removed by this study's own solution of Komsa and Pasquarello's model for layered dielectrics. The single points are only of the charges that HSE06 holds. So small a cell can't show a shallow level. A layer's band edges are calculated apart, in the same functional on a k-mesh, and lined up by the potential at its inner atoms. They are the bulk material's, and lack a thin layer's confinement, though a monolayer's are those of the lone sheet. A crystal's have r²SCAN's shift from spin–orbit coupling, which nothing else has, and a glass's lie in the tails of its bands. No energy has vibrations or temperature.", "known_errors": "Against 10 measured activation energies of H₂'s reaction with dangling bonds and of the H's loss, with zero-point terms, HSE06 was 0.35 eV off on average (16% of their size). That missed our marks, but beat predicting no change between like cases. The others' mean misses were: HISS 0.36 eV (17%), r²SCAN 0.39 eV (18%). At the Si and Ge of a channel, its barriers counted from H₂ in the gas were on average 0.33 eV too low (21%), and its energies to free an H atom 0.48 eV too high (18%). Some of the measured barriers count from H₂ dissolved in the oxide, which could move that first error by 0.1 eV (6%) either way. Those are all in Si, SiGe, SiC or SiO₂, and no other material's, passivant's or step's energy was checked. r²SCAN's anharmonic X–H stretches were on average 2.6% from 12 measured ones, some of them on free surfaces. That failed our check, as it did no better between like cases than predicting no change. Against 10 measured levels of dangling bonds at Si and SiC under SiO₂, HSE06 was 0.58 eV off on average (28% of the gap). That failed our check, as it did no better between like cases than predicting no change. On Si its +1/0 levels were on average 0.31 eV too low (28%), and its 0/−1 levels 0.13 eV too high (12%). On SiC those of a C adatom over a second-layer C, which may not be the measured centre, were 2.01 eV too high (62%). Against 46 measured levels of main-group defects in bulk crystals, placed in the middle of such stacks' channels, HSE06 gave a value for 43, and was 0.13 eV off on average (7% of the gap). That missed our marks, but beat predicting no change between like cases. Against 24 measured levels of transition metals placed likewise, HSE06 was 0.18 eV off on average (13% of the gap). That passed our check. Against 9 measured levels in insulators, which are less surely assigned, HSE06 gave a value for 7, and was 0.54 eV off on average (8% of the insulator's calculated gap), mostly too low. That missed our marks, but beat predicting no change between like cases. Against 36 measured valence offsets at insulators, HSE06 was 0.73 eV off on average (36% of their size), mostly too low. That missed our marks, but beat predicting no change between like cases. HSE06's isotropic hyperfine couplings were a median of 22% from 9 measured ones. That missed our marks, but beat predicting no change between like cases. This stack's HSE06 barrier for electrons from Si₀.₅Ge₀.₅ into amorphous SiO₂, as a mean over its interfaces, is 0.70 eV (23%) under one laboratory's measurement. A 4×4 k-mesh moved r²SCAN's formation energies of seven defects by up to 0.03 eV (about 1%) in a stack on Si that is 12 Å wide, and a Si vacancy's by 0.18 eV (about 5%) in one of 11 Å. The search for forms had one round unless the method says two, and it can miss a lower one, above all in a glass. After one round, a harder search put some charge over 0.1 eV lower in r²SCAN in 18 of 70 random defects, by 0.55 eV on average (19% of those formation energies) and up to 1.3. After two, a third round did so in 8 of 50 others, by 0.47 eV on average (23% of those formation energies) and up to 1.0. A state with fewer than two unpaired electrons had our DFT code's light search for lower electronic states, and its standard one lowered none of 180 such states. In 139 defects, VASP's r²SCAN levels on the same structures differed by 0.02 eV on average (0.8% of the first layer's HSE06 gap). In 73 cases drawn at random, a wider search from another seed found a passivated form over 0.1 eV lower in r²SCAN for 21, by up to 3.44 eV (74% of its binding energy). In 69 cases, VASP's r²SCAN binding energy on the same structures differed by 0.03 eV on average (0.5%).", "notes": ["In HSE06's charge 0 the passivant has left the defect's own atoms, and bonds to Si125.", "The lone interstitial: In HSE06's charge +1 it brings the new bonds Si55–F209 and Si64–F209. In HSE06's charge −1 it brings the new bond Si55–F209.", "Bare: At a level outside the gap of Si₀.₅Ge₀.₅, one of the two charges would in time give its carrier to those bands. It stays at the defect here, since this thin cell's gap is wider or its own atoms hold it.", "With the passivant: In charge 0 it lies 0.5 Å into the Si₀.₅Ge₀.₅ from interface 1, strained Si₀.₅Ge₀.₅(001) under SiO₂.", "With the passivant: In charge −1 it lies 0.5 Å into the Si₀.₅Ge₀.₅ from interface 1, strained Si₀.₅Ge₀.₅(001) under SiO₂."], "conventions": "Edges, levels and orbitals count from each functional's own valence edge of Si₀.₅Ge₀.₅, where that layer comes nearest to the bare defect, though a lone interstitial inside that layer counts from the edge at its own place. A built-in field makes that edge vary with depth, which moves any energy that changes the charge. A binding energy is what it takes to remove the passivant, and a reaction energy is negative where passivation gives energy off. An energy at an edge or at mid-gap has the Fermi level there in Si₀.₅Ge₀.₅, and each defect in its lowest held charge. Atoms keep their numbers in the clean stack, added ones follow those, and z runs across the layers. Each near atom is at its periodic image nearest the defect, so a bond may cross the cell's edge. An IAO charge is an atom's charge in our DFT code's intrinsic atomic orbitals.", "band_edges_eV": {"HSE06": {"Si₀.₅Ge₀.₅": {"valence": 0.0, "conduction": 0.74}, "amorphous SiO₂": {"valence": -3.99, "conduction": 3.48}}, "HISS": {"Si₀.₅Ge₀.₅": {"valence": 0.0, "conduction": 0.98}, "amorphous SiO₂": {"valence": -4.53, "conduction": 4.01}}, "TASK": {"Si₀.₅Ge₀.₅": {"valence": 0.0, "conduction": 0.72}, "amorphous SiO₂": {"valence": -3.8, "conduction": 4.7}}, "r²SCAN": {"Si₀.₅Ge₀.₅": {"valence": 0.0, "conduction": 0.42}, "amorphous SiO₂": {"valence": -3.37, "conduction": 2.99}}, "G₀W₀ from HSE06, in the bulk crystal, on HSE06's scale, with no like correction to the defect's levels": {"known_error": "G₀W₀'s edges aren't shown to be better than the hybrids'. It has no vertex terms or vibrations, its gap of Si is 1.41 eV, or 26% over the 1.12 measured at room temperature, and a start from r²SCAN made seven crystals' gaps 6 to 15% narrower.", "Si₀.₅Ge₀.₅": {"valence": -0.55, "conduction": 0.43}}}, "binding_energy_eV": {"against a free F atom": {"with both in charge +1": {"HSE06": 5.38, "HISS": 5.59, "r²SCAN": 5.57}, "with both in charge 0": {"HSE06": 3.5, "HISS": 3.63, "r²SCAN": 3.76}, "at the valence edge": {"HSE06": 3.99, "HISS": 4.29, "r²SCAN": 4.01}, "at mid-gap": {"HSE06": 3.62, "HISS": 3.8, "r²SCAN": 4.0}, "at the conduction edge": {"HSE06": 3.99, "HISS": 4.04, "r²SCAN": 4.21}}, "against interstitial F, as found at one place 8.4 Å into the Si₀.₅Ge₀.₅": {"at the valence edge, where HSE06 gives that the charge +1": {"HSE06": 1.14, "r²SCAN": 1.13}, "at mid-gap, where HSE06 gives that the charge −1": {"HSE06": 1.12, "r²SCAN": 1.18}, "at the conduction edge, where HSE06 gives that the charge −1": {"HSE06": 1.12, "r²SCAN": 1.18}}}, "reaction_energy_at_mid-gap_eV": {"exchanging atoms with F₂ molecules": {"HSE06": -2.85, "HISS": -3.15, "r²SCAN": -3.14}, "from HF, giving off 1/2 H₂": {"HSE06": 0.06, "HISS": -0.11, "r²SCAN": -0.32}}, "effect on the gap of Si₀.₅Ge₀.₅": {"bare, it is neutral across the gap; with the passivant, it has a deep level in the gap": ["HSE06", "HISS", "TASK", "r²SCAN"]}, "lowest_held_charges_as_the_Fermi_level_rises_through_that_gap": {"bare": {"HSE06": ["0"], "HISS": ["0"], "TASK": ["0"], "r²SCAN": ["0"]}, "passivated": {"HSE06": ["+1", "−1"], "HISS": ["+1", "−1"], "TASK": ["+1", "0", "−1"], "r²SCAN": ["+1", "−1"]}}, "charge_transition_levels_eV": {"bare": {"+1/0": {"HSE06": -1.39, "HISS": -1.3, "TASK": -1.94, "r²SCAN": -1.56}}, "passivated": {"+1/0, which are never the lowest together in HSE06": {"HSE06": 0.49, "HISS": 0.66, "TASK": 0.03, "r²SCAN": 0.25}, "+1/−1": {"HSE06": 0.37, "HISS": 0.62, "TASK": 0.08, "r²SCAN": 0.11}, "0/−1, which are never the lowest together in HSE06": {"HSE06": 0.24, "HISS": 0.58, "TASK": 0.12, "r²SCAN": -0.03}}}, "agreement_of_the_functionals": {"spread_of_the_binding_energy_at_mid-gap": "0.38 eV, or 10% of HSE06's binding energy", "all_give_the_reaction_with_the_elements_one_sign": true}, "bare_at_mid-gap_in_HSE06": [{"charge": "0", "net_spin_moment_mu_B": 0, "atoms": [{"atom": "Si89", "bonds_angstrom": {"O107": 1.636, "Si83": 2.307, "Si104": 2.331, "Ge86": 2.37}, "bond_angles_degrees": [102.7, 103.2, 104.9, 110.4, 112.5, 121.8], "iao_charge": 0.49, "iao_charge_in_the_clean_stack": 0.49}, {"atom": "Si104", "bonds_angstrom": {"O196": 1.64, "O144": 1.65, "Si96": 2.306, "Si89": 2.331}, "bond_angles_degrees": [104.4, 107.4, 107.4, 108.0, 109.8, 119.7], "iao_charge": 1.02, "iao_charge_in_the_clean_stack": 1.02}], "distances_across_the_defect_angstrom": {"Si89–Si104": 2.33}, "largest_move_of_a_host_atom_angstrom": {"within 5 Å": 0.01, "beyond": 0.01}, "included_correction_for_periodic_images_eV": 0.0}], "passivated_in_HSE06": [{"charge": "+1", "net_spin_moment_mu_B": 0, "atoms": [{"atom": "F209", "bonds_angstrom": {"Si104": 1.788, "Si89": 1.84}, "bond_angles_degrees": [135.8], "iao_charge": -0.47}, {"atom": "Si89", "bonds_angstrom": {"O107": 1.594, "F209": 1.84, "Si83": 2.288, "Ge86": 2.33}, "bond_angles_degrees": [98.1, 105.3, 106.6, 112.6, 113.8, 117.7], "iao_charge": 0.98, "iao_charge_in_the_clean_stack": 0.49}, {"atom": "Si104", "bonds_angstrom": {"O196": 1.605, "O144": 1.608, "F209": 1.788, "Ge103": 2.332}, "bond_angles_degrees": [96.4, 97.2, 108.2, 110.1, 120.2, 120.6], "iao_charge": 1.44, "iao_charge_in_the_clean_stack": 1.02}, {"atom": "Ge95", "bonds_angstrom": {"Si85": 2.367, "Si98": 2.376, "Ge84": 2.407, "Si96": 2.408}, "bond_angles_degrees": [95.2, 102.3, 102.5, 108.9, 113.4, 134.1], "iao_charge": -0.2, "iao_charge_in_the_clean_stack": -0.16}, {"atom": "Ge103", "bonds_angstrom": {"Si104": 2.332, "Si105": 2.365, "Si96": 2.387, "Si125": 2.419}, "bond_angles_degrees": [92.7, 107.1, 107.6, 109.6, 115.2, 121.9], "iao_charge": -0.37, "iao_charge_in_the_clean_stack": -0.24}, {"atom": "Si96", "bonds_angstrom": {"Ge103": 2.387, "Si87": 2.397, "Ge95": 2.408, "Ge88": 2.434}, "bond_angles_degrees": [98.6, 106.5, 108.1, 109.3, 110.3, 123.5], "iao_charge": 0.08, "iao_charge_in_the_clean_stack": -0.06}], "distances_across_the_defect_angstrom": {"Si89–Si104": 3.36}, "new_bonds_angstrom": {"Si89–F209": 1.84, "Ge95–Si96": 2.41, "Ge103–Si104": 2.33, "Si104–F209": 1.79}, "broken_bonds_angstrom": {"Si89–Si104": 3.36, "Ge95–Ge103": 3.63, "Si96–Si104": 3.41}, "largest_move_of_a_host_atom_angstrom": {"within 5 Å": 1.1, "beyond": 0.41}, "included_correction_for_periodic_images_eV": 0.06}, {"charge": "0", "net_spin_moment_mu_B": 1, "atoms": [{"atom": "F209", "bonds_angstrom": {"Si125": 1.595}, "iao_charge": -0.54}, {"atom": "Si89", "bonds_angstrom": {"O107": 1.644, "Si83": 2.296, "Ge86": 2.337, "Si96": 2.352}, "bond_angles_degrees": [101.6, 102.5, 107.1, 112.3, 114.3, 118.3], "iao_charge": 0.58, "iao_charge_in_the_clean_stack": 0.49}, {"atom": "Si104", "bonds_angstrom": {"O196": 1.635, "O144": 1.662, "Si96": 2.263, "Ge103": 2.424}, "bond_angles_degrees": [94.6, 107.0, 108.4, 110.4, 117.3, 119.3], "iao_charge": 1.1, "iao_charge_in_the_clean_stack": 1.02}, {"atom": "Ge103", "bonds_angstrom": {"Si105": 2.347, "Si104": 2.424, "Ge95": 2.47}, "bond_angles_degrees": [99.3, 113.9, 140.8], "iao_charge": -0.25, "iao_charge_in_the_clean_stack": -0.24}, {"atom": "Si96", "bonds_angstrom": {"Si104": 2.263, "Si89": 2.352, "Si87": 2.355, "Ge88": 2.381}, "bond_angles_degrees": [98.3, 98.3, 110.8, 113.4, 113.9, 120.4], "iao_charge": -0.12, "iao_charge_in_the_clean_stack": -0.06}, {"atom": "Si125", "bonds_angstrom": {"F209": 1.595, "O201": 1.604, "O191": 1.613, "O152": 1.619}, "bond_angles_degrees": [102.1, 104.1, 110.8, 111.5, 111.9, 115.4], "iao_charge": 1.89, "iao_charge_in_the_clean_stack": 1.51}], "distances_across_the_defect_angstrom": {"Si89–Si104": 3.49}, "new_bonds_angstrom": {"Si89–Si96": 2.35, "Ge103–Si104": 2.42, "Si125–F209": 1.59}, "broken_bonds_angstrom": {"Si89–Si104": 3.49, "Si96–Ge103": 3.45, "Ge103–Si125": 3.52}, "largest_move_of_a_host_atom_angstrom": {"within 5 Å": 1.24, "beyond": 0.71}, "hirshfeld_spins": {"Ge103": 0.54}, "hyperfine_couplings_MHz": [{"atom": "F209", "isotope": "F-19", "isotropic": 273.7, "principal_values": [230.8, 231.5, 359.0]}, {"atom": "Ge103", "isotope": "Ge-73", "isotropic": -64.9, "principal_values": [-124.6, -35.8, -34.4]}, {"atom": "Ge84", "isotope": "Ge-73", "isotropic": -17.2, "principal_values": [-21.6, -15.2, -14.7]}, {"atom": "Si105", "isotope": "Si-29", "isotropic": 15.1, "principal_values": [13.4, 14.6, 17.3]}], "included_correction_for_periodic_images_eV": 0.0}, {"charge": "−1", "net_spin_moment_mu_B": 0, "atoms": [{"atom": "F209", "bonds_angstrom": {"Si104": 1.677}, "iao_charge": -0.58}, {"atom": "Si89", "bonds_angstrom": {"O107": 1.642, "Si83": 2.306, "Ge86": 2.35, "Si96": 2.37}, "bond_angles_degrees": [103.7, 105.9, 106.8, 111.1, 113.9, 115.4], "iao_charge": 0.59, "iao_charge_in_the_clean_stack": 0.49}, {"atom": "Si104", "bonds_angstrom": {"O196": 1.67, "F209": 1.677, "O144": 1.686, "Si96": 2.378, "Ge103": 2.477}, "iao_charge": 1.31, "iao_charge_in_the_clean_stack": 1.02}, {"atom": "Si96", "bonds_angstrom": {"Si87": 2.34, "Si89": 2.37, "Si104": 2.378, "Ge88": 2.393}, "bond_angles_degrees": [97.8, 107.6, 107.8, 108.8, 109.9, 123.5], "iao_charge": -0.13, "iao_charge_in_the_clean_stack": -0.06}, {"atom": "Ge103", "bonds_angstrom": {"Si105": 2.365, "Si125": 2.405, "Si104": 2.477, "Ge95": 2.567}, "bond_angles_degrees": [95.4, 95.9, 107.5, 109.6, 112.5, 133.6], "iao_charge": -0.37, "iao_charge_in_the_clean_stack": -0.24}], "distances_across_the_defect_angstrom": {"Si89–Si104": 3.58}, "new_bonds_angstrom": {"Si89–Si96": 2.37, "Ge103–Si104": 2.48, "Si104–F209": 1.68}, "broken_bonds_angstrom": {"Si89–Si104": 3.58, "Si96–Ge103": 3.5}, "largest_move_of_a_host_atom_angstrom": {"within 5 Å": 1.35, "beyond": 0.41}, "included_correction_for_periodic_images_eV": 0.06, "near_atoms_angstrom": {"Si104": [-0.27, 0.08, 0.3], "O196": [1.28, -0.41, 0.65], "O144": [-0.59, 1.73, 0.17], "Si96": [0.13, -0.13, -2.03], "F209": [-0.68, 0.05, 1.93], "Ge103": [-1.92, -1.77, 0.29], "O107": [2.3, 2.14, -0.77], "Si89": [1.84, 1.5, -2.21], "O191": [0.75, -2.78, 1.79], "Si87": [-1.74, 0.67, -3.2], "Si125": [-0.85, -3.07, 2.0], "Ge88": [0.94, -2.13, -3.06], "Si105": [-3.69, -0.5, 1.23], "O174": [-3.23, 0.87, 2.04], "Si97": [2.66, 3.59, -0.13], "Ge95": [-2.92, -3.23, -1.57], "O201": [-1.03, -2.76, 3.6], "Ge86": [0.82, 3.26, -3.4], "Si83": [3.62, 0.49, -3.27], "O152": [-1.33, -4.62, 1.76], "O200": [-4.41, -1.44, 2.37], "Si137": [-1.85, -2.92, 4.97], "Si117": [-4.38, -1.37, 3.98], "O198": [-3.36, -2.42, 4.67]}}], "higher_forms_with_the_passivant": {"charge +1": {"HSE06": [{"eV_higher": 0.21, "net_spin_moment_mu_B": 0, "new_bonds_angstrom": {"Si89–F209": 1.81, "Si104–F209": 1.72}, "broken_bonds_angstrom": {"Si89–Si104": 3.24}}], "r²SCAN": [{"eV_higher": 0.19, "net_spin_moment_mu_B": 0, "new_bonds_angstrom": {"Si89–F209": 1.81, "Si104–F209": 1.72}, "broken_bonds_angstrom": {"Si89–Si104": 3.23}}, {"eV_higher": 0.58, "net_spin_moment_mu_B": 0, "new_bonds_angstrom": {"Si89–Si96": 2.36, "Ge103–Si104": 2.47, "Si125–F209": 1.62}, "broken_bonds_angstrom": {"Si89–Si104": 3.44, "Si96–Ge103": 3.44, "Ge103–Si125": 3.59}}, {"eV_higher": 0.76, "net_spin_moment_mu_B": 0, "new_bonds_angstrom": {"Si104–F209": 1.61}, "broken_bonds_angstrom": {"Si89–Si104": 3.23, "Si96–Ge103": 2.88}}, {"eV_higher": 0.9, "net_spin_moment_mu_B": 0, "new_bonds_angstrom": {"Si96–F209": 1.83, "Si104–F209": 1.73}, "broken_bonds_angstrom": {"Si96–Si104": 3.4}}, {"eV_higher": 1.25, "net_spin_moment_mu_B": 0, "new_bonds_angstrom": {"Si89–F209": 1.71, "Si96–F209": 1.88, "Ge103–Si104": 2.38}, "broken_bonds_angstrom": {"Si89–Si104": 4.17, "Si96–Ge103": 3.4}}]}, "charge 0": {"HSE06": [{"eV_higher": 0.15, "net_spin_moment_mu_B": 1, "new_bonds_angstrom": {"Si89–Si96": 2.46, "Si104–F209": 1.62}, "broken_bonds_angstrom": {"Si89–Si104": 3.32, "Si96–Ge103": 3.34}}], "r²SCAN": [{"eV_higher": 0.07, "net_spin_moment_mu_B": 1, "new_bonds_angstrom": {"Si89–Si96": 2.44, "Ge103–Si104": 2.67, "Si104–F209": 1.64}, "broken_bonds_angstrom": {"Si89–Si104": 3.48, "Si96–Ge103": 3.37}}, {"eV_higher": 0.15, "net_spin_moment_mu_B": 1, "new_bonds_angstrom": {"Si104–F209": 1.62}, "broken_bonds_angstrom": {"Si89–Si104": 3.2}}, {"eV_higher": 0.35, "net_spin_moment_mu_B": 1, "new_bonds_angstrom": {"Si104–F209": 1.62}, "broken_bonds_angstrom": {"Si89–Si104": 2.92}}]}, "charge −1": {"r²SCAN": [{"eV_higher": 0.29, "net_spin_moment_mu_B": 0, "new_bonds_angstrom": {"Si89–Si96": 2.36, "Ge103–Si104": 2.43, "Si125–F209": 1.7}, "broken_bonds_angstrom": {"Si89–Si104": 3.52, "Si96–Ge103": 3.63}}, {"eV_higher": 0.36, "net_spin_moment_mu_B": 0, "new_bonds_angstrom": {"Si104–F209": 1.67}}, {"eV_higher": 0.5, "net_spin_moment_mu_B": 0, "new_bonds_angstrom": {"Si89–Si96": 2.37, "Ge103–Si104": 2.43, "Si105–F209": 1.72}, "broken_bonds_angstrom": {"Si89–Si104": 3.54, "Si96–Ge103": 3.72}}, {"eV_higher": 0.54, "net_spin_moment_mu_B": 0, "new_bonds_angstrom": {"Si89–Si96": 2.38, "Si89–F209": 1.73, "Ge103–Si104": 2.42}, "broken_bonds_angstrom": {"Si89–Si104": 3.33, "Si96–Ge103": 3.69}}, {"eV_higher": 0.6, "net_spin_moment_mu_B": 0, "new_bonds_angstrom": {"Si89–Si96": 2.45, "Si89–F209": 1.68, "Ge103–Si104": 2.42}, "broken_bonds_angstrom": {"Si89–Si104": 3.46, "Si96–Ge103": 3.7}}]}}, "run_times": ["r²SCAN relaxation in our DFT code, 44 runs (208 to 209 atoms): 54 to 904 s each on 16 vCPUs (AMD EPYC, AMD EPYC 9755, Intel Xeon, Intel Xeon 6975P-C).", "search of the defect's forms with the learned potential PET-MAD, 6 runs (208 to 209 atoms): 115 to 326 s each on 16 vCPUs (AMD EPYC, Intel Xeon).", "r²SCAN single point with a search for lower states in our DFT code, 7 runs (208 to 209 atoms): 113 to 633 s each on 16 vCPUs (AMD EPYC, Intel Xeon, Intel Xeon 6975P-C).", "r²SCAN rough single points on the proposed forms in our DFT code, 10 runs (208 to 209 atoms): 80 to 231 s each on 16 vCPUs (AMD EPYC 9755, Intel Xeon).", "relaxations with a learned potential, and not DFT, 17 runs (208 to 209 atoms): 3 to 14 s each on one shared H100.", "HSE06 relaxation in our DFT code, 11 runs (208 to 209 atoms): 239 to 5,089 s each on 16 vCPUs (AMD EPYC, AMD EPYC 9755, Intel Xeon, Intel Xeon 6975P-C).", "HSE06 single point with a search for lower states in our DFT code (208 atoms): 31 s on one H200.", "HSE06 single point with a search for lower states in our DFT code, 6 runs (208 to 209 atoms): 34 to 46 s each on one H100.", "HISS single point with a search for lower states in our DFT code, 6 runs (208 to 209 atoms): 48 to 64 s each on one H100.", "TASK single point with a search for lower states in our DFT code, 5 runs (208 to 209 atoms): 12 to 19 s each on one H100.", "TASK single point with a search for lower states in our DFT code (208 atoms): 99 s on 16 vCPUs (AMD EPYC).", "r²SCAN relaxation in our DFT code, 24 runs (208 to 209 atoms): 12 to 35 s each on one H100.", "r²SCAN single point with a search for lower states in our DFT code, 5 runs (209 atoms): 11 to 23 s each on one H100.", "HSE06 relaxation in our DFT code, 5 runs (209 atoms): 16 to 40 s each on one H100.", "HSE06 single point with a search for lower states in our DFT code, 3 runs (209 atoms): 578 to 1,014 s each on 32 vCPUs (AMD EPYC, Intel Xeon)."]}